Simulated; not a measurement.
{"formula": "ZnSnP2", "space_group": "I-42d", "property": "point defect", "of": {"defect": "interstitial Sn"}, "method": {"name": "r²SCAN supercell at one k-point, searched from several starting structures in PBEsol, corrected for its size, and set against HSE06's band edges", "program": "VASP 6.6.1, with our DFT code for the band edges and the permittivity, and pydefect 0.10.1 for the correction", "known_error": "This sort of defect wasn't checked systematically, but donors' levels deeper than 0.1 eV were 0.4 eV from measured ones on average, and anion vacancies' 0.6 eV; formation energies were 0.5 eV off for Schottky and Frenkel pairs, nearly all in halides, and a like calculation of neutral oxygen vacancies was 0.8 eV off."}, "notes": ["Charges from +4 to 0 were calculated, in a supercell of 48 atoms whose images lie 10.6 Å apart. There, at one mean-value k-point, away from Γ, VASP relaxed 20 defect structures with PBEsol, and then, with r²SCAN, the best at each charge that the defect held. A relaxation stops, often at its first step in the second functional, once it is predicted to gain under 4 meV more in the first or 8 meV in the second, and that gain is counted. One that runs out of steps may have up to 50 meV left. The size correction (after Kumagai and Oba) uses a static permittivity of 12.7 to 13.0 by axis.", "The remaining notes are on the crystal's structure and ground state.", "The gap in r²SCAN is typically 20 to 30% too narrow, by our tests."], "caution": "Some of these results are doubtful; see the notes after them.", "values": {"host_band_gap_eV": 1.67, "stable_charges": null, "transition_levels": [{"charges": "+4/+3", "above_valence_band_eV": 0.26, "below_conduction_band_eV": 1.42}, {"charges": "+3/+2", "above_valence_band_eV": null, "below_conduction_band_eV": null}, {"charges": "+2/0", "above_valence_band_eV": null, "below_conduction_band_eV": null}], "formation_energy_with_fermi_level_at_valence_band_top_eV": {"+4": 1.76, "+3": 2.02, "+2": null, "+1": 3.28, "0": 3.73}, "formation_energy_with_fermi_level_in_mid_gap_eV": null, "growth_for_these_energies": {"favours_the_defect": "most", "chemical_potentials_from_elements_at_0_K_eV": {"Sn": 0.0}, "in_equilibrium_with": ["elemental Sn"]}, "opposite_growth": {"chemical_potentials_from_elements_at_0_K_eV": {"Sn": -0.1}, "in_equilibrium_with": ["solid ZnP₂ from the Materials Project"], "adds_to_formation_energy_eV": 0.1}, "unpaired_electrons": {"+4": 0, "+3": 1, "+2": 0, "0": 0}}, "structure": {"cell": {"a": 5.65, "c": 11.325}, "sites": [["Zn", "4a", 0, 0, 0], ["Sn", "4b", 0, 0, 0.5], ["P", "8d", 0.2283, 0.25, 0.125]], "relaxed_in": "r²SCAN", "starting_structure": "a calculated one from the Materials Project"}, "ground_state": {"method": "r²SCAN", "program": "our DFT code", "energy_above_hull_meV_per_atom": 0, "magnetic_order": "none"}, "notes_on_the_results": {"notes": ["Aligned by the mean electrostatic potential, HSE06's valence-band top lies 0.28 eV below r²SCAN's, and its conduction-band bottom 0.14 eV above r²SCAN's, whose gap is 1.25 eV with the supercell's settings. These values leave out spin–orbit coupling, which narrows the ground state's gap by 0.02 eV. Unless it is said below, a deep level stays put while those edges move, so its depth changes by that edge's shift.", "At a charge of +3, with one unpaired electron and 37% of the atoms' spin on one Zn and one Sn, it has 4 P at 2.50 to 2.55 Å, and one Zn atom has moved 3.1 Å away from it. At a charge of +4, it has 4 P at 2.49 to 2.54 Å, and one Zn atom has moved 3.1 Å away from it. At a charge of 0, it has 1 P at 2.57 Å, 2 Zn at 2.60 to 2.80 Å and 2 Sn at 2.71 to 2.75 Å, and one P atom has moved 2.5 Å away from it.", "At a charge of +2 it or the atoms near it can rearrange, but the best such structure that was found misses being stable by 0.12 eV where it comes nearest: it has 6 P at 2.65 to 3.05 Å, 2 Zn at 2.68 Å and 2 Sn at 2.89 Å.", "The following capture's numbers are only for information, and aren't settled, since the energy of one of its two charges isn't. At a charge of +3 the defect can capture an electron from the conduction-band bottom, which frees 0.98 eV. Its luminescence isn't settled, since with the atoms held the charge of +2 came out below its relaxed state, so these numbers are only for information. The relaxation is −0.12 eV within the cell, and −0.04 eV with the correction for its size, which would put the emission's peak at 1.02 eV. This capture is at the level (+3/+2), 0.69 eV above the valence-band top and 0.98 eV below the conduction-band bottom. That isn't among the levels above, since the state at a charge of +2 misses being stable by 0.12 eV where it comes nearest. In that state, it has 6 P at 2.65 to 3.05 Å, 2 Zn at 2.68 Å and 2 Sn at 2.89 Å.", "No run was made at a negative charge, since the search stops where PBEsol shows no level of the defect's own for more electrons, so such a state isn't ruled out. That near the valence-band top, and at so high a charge, (+4/+3) may not lie in the gap at all, given the error of the correction for the cell's size.", "At a charge of +2 the search missed a lower structure, that of the next charge, so its energy and levels aren't settled. That charge may be the lowest in mid-gap, so the energy there isn't settled.", "These numbers aren't settled, and are only for information. The charges that came out stable are +4, +3 and 0. With the Fermi level at the valence-band top, the formation energy came out at 2.71 eV at a charge of +2. Counted from the valence-band top, the runs put the level (+3/0) at 0.57 eV. In mid-gap the formation energy came out at 3.73 eV.", "The size correction reaches 3.2 eV, so the energy at a charge of +4 and +3 is less sure. The level (+4/+3) lies inside r²SCAN's own valence band, and would leave the gap if it moved with that edge to HSE06's. Each charge's spin was chosen in PBEsol, at a k-point that splits degenerate levels, so a higher one may be the true one. Only its likeliest places were calculated, so a lower one may have been missed. At a charge of +3, +4 and 0 it has pushed one Zn so far that it may have taken that atom's site, and left that atom as the interstitial. The two may then cost less apart. Only the nearest neighbours are listed, so longer bonds may be left out."]}, "run_times": {"this_property": ["Our DFT code, r²SCAN single point (8 atoms, 75 k-points): 4 s on 4 vCPUs (AMD EPYC 9R45).", "Our DFT code, HSE06 single point with band energies (8 atoms, 75 k-points, bands at 2 k-points): 29 s on 16 vCPUs (AMD EPYC).", "Our DFT code, r²SCAN single point with band energies (8 atoms, 5×5×5 k-mesh, bands at 4 k-points): 10 s on 4 vCPUs (AMD EPYC).", "Our DFT code, r²SCAN DFPT Γ-point phonons, permittivity and Born charges with their ground state (8 atoms, 147 k-points, 8×8×8 k-mesh for the density and further k-points of its own for the field's response): 30 s on 16 vCPUs (AMD EPYC).", "pydefect, finite-size charge corrections, 20 runs: 2 to 3 s each on 4 vCPUs, summing to 46 s.", "Its runs, timed or not, include those on the perfect crystal, and any on an element, but not those behind its hull of competing phases."]}}